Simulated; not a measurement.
{"formula": "SrThP2S8", "space_group": "P4_2/mbc", "property": "effective masses", "method": {"name": "r²SCAN+rVV10 without spin–orbit coupling or phonons, as the bare bands' conductivity masses, averaged over each edge's carriers at 300 K", "program": "The DFT code and BoltzTraP2 26.3.1"}, "notes": ["A carrier's mass is the harmonic mean over directions.", "The distance to the next band is the least at one k-point, among the states within 0.1 eV of the edge.", "Spin–orbit coupling splits a degenerate valence top, and can make the holes' density-of-states mass lighter.", "In reality an actinide's 5f bands are much changed by spin–orbit coupling and by correlation, which are left out, so the figures for any edge that is made of them are only a rough guide.", "Coordinates of k are in the reciprocal axes of the conventional cell.", "The remaining notes are on the crystal's structure and ground state.", "The gap in r²SCAN+rVV10 is typically 20 to 30% too narrow, by our tests."], "caution": "Some of these results are doubtful; see the notes after them.", "values": {"electron_mass_mₑ": 1.6, "electron_masses_by_direction_mₑ": {"in the ab plane": 3.2, "along c": 0.83}, "electron_density_of_states_mass_mₑ": 3.1, "effective_density_of_conduction_states_at_300_K_per_cm3": 1.3e+20, "conduction_bottom_at": "Γ", "distance_to_the_next_conduction_band_eV": 0.0, "hole_mass_mₑ": 3.1, "hole_masses_by_direction_mₑ": {"in the ab plane": 3.0, "along c": 3.2}, "hole_density_of_states_mass_mₑ": 6.4, "effective_density_of_valence_states_at_300_K_per_cm3": 4e+20, "valence_top_at": "Γ", "distance_to_the_next_valence_band_eV": 0.0}, "structure": {"cell": {"a": 11.064, "c": 9.702}, "sites": [["Sr", "4d", 0, 0.5, 0.25], ["Th", "4b", 0, 0, 0.25], ["P", "8h", 0.0353, 0.2414, 0], ["S", "8h", 0.136, 0.0833, 0], ["S", "8h", 0.1369, 0.3911, 0], ["S", "16i", 0.0712, 0.7638, 0.1725]], "relaxed_in": "r²SCAN+rVV10", "starting_structure": "a calculated one from the Materials Project"}, "ground_state": {"method": "r²SCAN+rVV10", "program": "dft", "energy_above_hull_meV_per_atom": 0, "magnetic_order": "none"}, "notes_on_the_results": {"notes": ["Two bands meet at the conduction bottom, to within 5 meV.", "Two bands meet at the valence top, to within 5 meV.", "With spin–orbit coupling the valence top is at a point near k = (0, 0, 0.25), so the holes' masses may differ from these."], "on_the_method": {"known_error": "We have no test on bands as narrow as its holes', whose masses depend strongly on the functional, and whose real carriers often hop as small polarons."}}, "run_times": {"this_property": ["r²SCAN+rVV10 single point with band energies, 6 runs (48 atoms, 8 k-points): from 13 s (bands at 4 k-points) to 2.7 min (bands at 320 k-points) on 16 vCPUs (AMD EPYC), summing to 8.0 min.", "BoltzTraP2, band interpolation and Boltzmann transport (48 atoms, 20 bands, 242 irreducible k-points): 5 s on 4 vCPUs (AMD EPYC).", "Together these used 2.1 vCPU-hours."]}}